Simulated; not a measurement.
{"formula": "SrIn4Ga", "space_group": "Cmcm", "property": "orbital make-up of the electronic states", "method": {"name": "r²SCAN, with Löwdin's projections of the states", "program": "our DFT code", "known_error": "In our tests on 61 crystals, our DFT code and VASP agreed within 0.05 eV on a centre and 1 point on a share nine times in ten, but another choice of orbitals often changes a share by 10 to 60% of itself, and typically moves a centre by 0.1 eV, or by 0.3 for an early metal's d and 0.7 for a metal's p."}, "notes": ["Our DFT code projects the states on free atoms' orbitals, made orthogonal by Löwdin's method, and our own script averages over energy, so counts and shares are approximate.", "A shell's centre is the mean energy of the middle 80% of its filled states, over all its element's atoms, and its marks are the means around their 10% and 90% points. Its count includes its share of the bonds, so a formally empty shell has one too.", "Energies are from the Fermi level, and states are counted down to −17 eV. A shell may have gaps between its marks, so its centre is a mean and needn't be a level. Weight in a distant band can pull a mark far out, and the centre too.", "Densities of states are of both spins, and are converged to about 5%, except beside narrow peaks and in dips. Those at the Fermi level are averaged over about 0.1 eV, so beside a steep edge they take in its tail.", "The rest of the states lies in shells that aren't named, such as most elements' outer s, or in no orbital, as between the atoms. Most metals' empty p shells aren't projected on, so their neighbours' counts and shares take in part of that weight.", "The empty d shell of Sr is projected on for the shares, and not for the counts.", "The d shell of Sr is wide enough to take in part of the neighbours' states, so its weight at the Fermi level can be too high.", "These states are calculated without spin–orbit coupling, which would split In 5p."], "structure": {"cell": {"a": 4.454, "b": 18.118, "c": 7.952}, "sites": [["Sr", "4c", 0, 0.3803, 0.25], ["In", "4a", 0, 0, 0], ["In", "4c", 0, 0.5688, 0.25], ["In", "8f", 0, 0.1758, 0.0528], ["Ga", "4c", 0, 0.7336, 0.25]], "relaxed_in": "r²SCAN", "starting_structure": "a calculated one from the Alexandria database"}, "values": {"filled_shells": {"In 5s": {"electrons_per_atom": 1.3, "centre_eV": -5.02, "lower_mark_eV": -8.6, "upper_mark_eV": -1.2}, "In 5p": {"electrons_per_atom": 1.9, "centre_eV": -3.24, "lower_mark_eV": -7.7, "upper_mark_eV": -0.6}, "Ga 4s": {"electrons_per_atom": 1.2, "centre_eV": -6.26, "lower_mark_eV": -9.5, "upper_mark_eV": -1.7}, "Ga 4p": {"electrons_per_atom": 2.2, "centre_eV": -3.55, "lower_mark_eV": -7.5, "upper_mark_eV": -0.9}}, "states_at_the_fermi_level_per_eV_per_atom": 0.42, "mean_states_per_eV_per_atom_in_ranges_from_the_fermi_level": {"−1.5 to 0 eV": 0.37, "−0.3 to 0 eV": 0.38, "0 to 0.3 eV": 0.44, "0 to 1.5 eV": 0.49}, "shares_at_the_fermi_level_percent": {"In 5p": 51, "In 5s": 17, "Sr 4d": 14, "Ga 4p": 9, "Ga 4s": 4, "the rest": 4}, "states_at_the_fermi_level_per_eV_per_atom_of_its_element": {"Sr 4d": 0.36, "In 5s": 0.11, "In 5p": 0.32, "Ga 4s": 0.092, "Ga 4p": 0.23}}, "ground_state": {"method": "r²SCAN", "program": "our DFT code", "energy_above_hull_meV_per_atom": 78, "magnetic_order": "none"}, "notes_on_the_results": {"notes": ["Within 1.5 eV of the Fermi level the density of states, per eV and atom and averaged over about 0.1 eV, is highest (0.56) at the upper end of that range. Within 1.5 eV of the Fermi level it is lowest (0.33) at −0.40 eV."]}, "run_times": {"this_property": ["Our DFT code, r²SCAN single point with density of states, 2 runs (12 atoms, 320 k-points, 2,025-point k-mesh for the density of states): 61 to 63 s each on 16 vCPUs (AMD EPYC).", "Of these, the runs added for the analysis of the shells (methods run: r²SCAN) used 17 vCPU-minutes.", "Of these, the runs added for the analysis of the Fermi level (methods run: r²SCAN) used 16 vCPU-minutes.", "A calculation may also rest on runs that weren't added for it."]}}